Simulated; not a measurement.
{"formula": "CoBe4Ga", "space_group": "F-43m", "property": "orbital make-up of the electronic states", "method": {"name": "r²SCAN, with Löwdin's projections of the states", "program": "our DFT code", "known_error": "In our tests on 61 crystals, our DFT code and VASP agreed within 0.05 eV on a centre and 1 point on a share nine times in ten, but another choice of orbitals often changes a share by 10 to 60% of itself, and typically moves a centre by 0.1 eV, or by 0.3 for an early metal's d and 0.7 for a metal's p."}, "notes": ["Our DFT code projects the states on free atoms' orbitals, made orthogonal by Löwdin's method, and our own script averages over energy, so counts and shares are approximate.", "A shell's centre is the mean energy of the middle 80% of its filled states, over all its element's atoms, and its marks are the means around their 10% and 90% points. Its count includes its share of the bonds, so a formally empty shell has one too.", "Energies are from the valence-band top, and states are counted down to −12 eV, or −17 for Ga 4s and Ga 4p. A shell may have gaps between its marks, so its centre is a mean and needn't be a level. Weight in a distant band can pull a mark far out, and the centre too.", "The shares of the highest filled and the lowest empty state are means over any states that are degenerate with them. Those within 0.3 eV can differ, since a flatter band nearby can outweigh that state.", "The remaining notes are on the crystal's structure and ground state.", "In an intermetallic compound, boride, carbide or silicide of a transition metal, the gap in r²SCAN can be too wide as well as too narrow."], "caution": "Some of these results are doubtful; see the notes after them.", "structure": {"cell": {"a": 5.946}, "sites": [["Co", "4a", 0, 0, 0], ["Be", "16e", 0.626, 0.626, 0.626], ["Ga", "4c", 0.25, 0.25, 0.25]], "relaxed_in": "r²SCAN", "starting_structure": "a calculated one from the Open Quantum Materials Database"}, "values": {"filled_shells": {"Co 3d": {"electrons_per_atom": 7.9, "centre_eV": -1.9, "lower_mark_eV": -3.8, "upper_mark_eV": -1.1}, "Ga 4s": {"electrons_per_atom": 0.6, "centre_eV": -8.53, "lower_mark_eV": -11.3, "upper_mark_eV": -3.3}, "Ga 4p": {"electrons_per_atom": 1.9, "centre_eV": -5.13, "lower_mark_eV": -8.8, "upper_mark_eV": -1.6}}, "shares_within_0.3_eV_of_the_valence_band_top_percent": {"Co 3d": 30, "Ga 4p": 4, "the rest": 66}, "shares_within_0.3_eV_of_the_conduction_band_bottom_percent": {"Co 3d": 69, "Ga 4s": 4, "Ga 4p": 2, "the rest": 25}, "shares_of_the_highest_filled_state_percent": {"Co 3d": 20, "Ga 4p": 4, "the rest": 77}, "shares_of_the_lowest_empty_state_percent": {"Co 3d": 79, "Ga 4s": 3, "the rest": 18}}, "ground_state": {"method": "r²SCAN", "program": "our DFT code", "energy_above_hull_meV_per_atom": 0, "magnetic_order": "none"}, "notes_on_the_results": {"notes": ["The rest of the states lies in shells that aren't named, such as most elements' outer s, or in no orbital, as between the atoms. At the valence-band top it is so large that the named shells are a poor description. Most metals' empty p shells aren't projected on, so their neighbours' counts and shares take in part of that weight."]}, "run_times": {"this_property": ["Our DFT code, r²SCAN single point with density of states (6 atoms, 9×9×9 k-mesh, 16×16×16 k-mesh for the density of states): 7 s on 4 vCPUs (AMD EPYC)."]}}